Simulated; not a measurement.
{"property": "migration barrier of a dopant or an impurity", "host": "HfO2", "host_structure": "monoclinic", "guest": "V", "defect": "interstitial V", "charge": 2, "unpaired_electrons": 3, "choice_of_charge": "A rough first look in r²SCAN tried the charges +5, +4, +3 and +2. This one was taken as the lowest of those over part of the gap. It needn't be the stable one at a given Fermi level.", "definition": "The highest point of the lowest path that was found on which the guest can travel without end in at least one direction, counted from the defect's lowest form (a form is a relaxed local minimum), at a fixed charge and spin. As for diffusion in equilibrium, the path needn't pass through that form, though a guest that starts there has to get out of it first. The guest may take a host atom's site while that atom stays beside it (within 3.3 Å for the lowest form, unless the path has a lower one, and about 4.7 Å on the way, or 0.3 Å more in the larger cell). It leaves out the energy to form the defect, and any trapping at others.", "method": "Plane-wave PAW DFT in our DFT code, on the host's r²SCAN lattice, with the supercell fixed and all atoms free. Forms were relaxed from many starts and joined by climbing-image elastic bands, in r²SCAN at 420 eV, in 96 sites with one mean-value k-point. The search then went on from its low forms and hops in 240 sites with the Γ point. In all it took 232 relaxations and 119 bands in r²SCAN. r²SCAN's barrier is from single points on the deciding structures, at 520 eV with one mean-value k-point. HSE06's adds to each of those the change from r²SCAN to HSE06 in the 96-site cell, where both relaxed the forms and the bands. HSE06 had no search of its own. The number of unpaired electrons was held, and a path on which it changes could be lower. A charged cell has a uniform background, and no correction, which would nearly cancel in a barrier. There is no zero-point, thermal, spin–orbit or added dispersion term.", "known_errors": "Against measured barriers of interstitials, r²SCAN missed 13 in covalent semiconductors, mostly silicon, by 0.11 eV on average (at worst 0.75 too low); 5 of H, Li and He in TiO₂, SnO₂ and In₂O₃ by 0.42 eV on average (at worst 1.15 too low); and 10 loosely measured ones, most in nitrides, by 0.43 eV on average (at worst 1.15 too low). HSE06 did about as well. None was of a halogen or in HfO₂, ZrO₂ or Al₂O₃, and a measured barrier can include trapping or be along a harder direction. The search can miss a lower form or path. A second one, with other random starts and twice the effort, moved 3 of 97 barriers by over 0.1 eV. VASP, on the same structures, came within 0.02 eV of 18 r²SCAN barriers of closed-shell defects in hosts with a gap, on average, and 0.11 at worst.", "migration_barrier_eV": {"r2SCAN": 2.61, "HSE06": 2.62}, "r2SCAN_barrier_is_for_travel": "along [1 0 1]", "directions": {"about": "These are r²SCAN's as relaxed, and those by extent count from form A. Directions and planes are in the conventional cell, and stand for their equivalents, which together may span more dimensions than one path does. All but the lowest had a lighter search, and so are upper bounds.", "r2SCAN_barriers_by_extent_of_travel_eV": {"along [1 0 1]": 2.62, "in all three dimensions": 2.86}}, "path": {"about": "Structures and energies here are r²SCAN's as relaxed, before the final single points, and energies count from form A. A letter stands for all of a form's copies by symmetry, and a hop may be taken either way. Up to five of the lowest forms are listed, with those on the path. Other atoms than those named may lie well off their sites.", "forms": {"A": {"r2SCAN_energy_eV": 0.0, "is": "V between the sites. Nearest to the guest are 4 O at 1.99 to 2.00 Å and 2 O at 2.41 to 2.42 Å."}, "B": {"r2SCAN_energy_eV": 0.12, "is": "V between the sites. Nearest to the guest are 6 O at 1.96 to 2.21 Å."}, "C": {"r2SCAN_energy_eV": 1.31, "is": "V 0.7 Å from a site of Hf, with a displaced Hf atom 2.5 Å from it. Nearest to the guest are 4 O at 1.90 to 2.16 Å."}, "D": {"r2SCAN_energy_eV": 1.99, "is": "V between the sites, with a displaced Hf atom 2.6 Å from it. Nearest to the guest are 6 O at 1.93 to 2.31 Å."}, "E": {"r2SCAN_energy_eV": 2.55, "is": "V between the sites. Nearest to the guest are 5 O at 1.92 to 2.19 Å."}}, "hops": [{"hop": 1, "between": ["B", "A"], "largest_moves": "V by 1.2 Å", "r2SCAN_energies_along_it_eV": [0.12, 0.35, 0.24, 0.07, 0.0]}, {"hop": 2, "between": ["B", "C"], "largest_moves": "V by 2.4 Å and Hf by 1.8 Å", "r2SCAN_energies_along_it_eV": [0.12, 1.32, 2.62, 2.24, 1.96, 1.72, 1.31], "is_the_highest": true, "its_moments_or_occupations_change_on_the_way": true}, {"hop": 3, "between": ["D", "C"], "largest_moves": "V by 1.0 Å", "r2SCAN_energies_along_it_eV": [1.99, 2.1, 1.8, 1.43, 1.31]}, {"hop": 4, "between": ["B", "D"], "largest_moves": "V by 1.8 Å and Hf by 1.6 Å", "r2SCAN_energies_along_it_eV": [0.12, 1.17, 2.17, 2.37, 2.22, 2.18, 1.99]}], "a_sequence_of_hops_that_repeats": [1, 2, 3, 4, 1], "at_the_highest_saddle": "Nearest to the guest are 5 O at 1.84 to 2.20 Å."}, "other_spins_with_energies_over_this_lowest_form": [{"unpaired_electrons": 1, "lowest_form_eV": {"r2SCAN_in_the_smaller_cell": 0.24}, "top_of_its_path_eV": {"r2SCAN_in_the_smaller_cell": 3.04}}], "r2SCAN_as_relaxed_by_sites_in_the_supercell_eV": {"96": 2.6, "240": 2.62, "96, for the larger cell's form and saddle": 2.6}, "structures": {"about": "The cells are the host's r²SCAN ones. The atoms are those within 4.5 Å of the guest, in Å from it, as r²SCAN relaxed them. The saddle needn't lie beside the lowest form.", "space_group": "P2_1/c (14)", "conventional_cell_ang": [[5.114, 0.0, 0.0], [0.0, 5.182, 0.0], [-0.871, 0.0, 5.223]], "supercell_ang": [[-3.373, 10.363, -10.446], [3.373, 10.363, 10.446], [14.471, 0.0, 5.223]], "lowest_form": ["V 0.00 0.00 0.00", "O 0.55 1.71 -0.86", "O -0.55 -1.72 0.86", "O -0.02 -0.86 -1.80", "O 0.02 0.85 1.80", "O -2.12 1.15 0.10", "O 2.13 -1.15 -0.10", "Hf -1.90 -0.26 1.73", "Hf 1.90 0.25 -1.73", "Hf -1.29 -2.45 -1.09", "Hf 1.29 2.44 1.09", "O -2.86 -1.29 -0.06", "O 2.86 1.29 0.06", "Hf -1.23 2.83 -1.12", "Hf 1.23 -2.84 1.12", "O -1.85 1.33 -2.50", "O 1.85 -1.33 2.50", "O -0.46 3.44 0.80", "O 0.46 -3.44 -0.80", "O 0.98 0.87 -3.48", "O -0.97 -0.87 3.48", "Hf -3.43 0.18 -1.52", "Hf 3.44 -0.19 1.52", "Hf -0.79 -0.21 -3.72", "Hf 0.79 0.21 3.72", "O -2.34 -1.35 -2.70", "O 2.35 1.34 2.70", "O -2.78 1.33 2.76", "O 2.79 -1.33 -2.76", "O -3.35 -1.40 2.59", "O 3.35 1.40 -2.59"], "highest_saddle": ["V 0.00 0.00 0.00", "O -1.21 1.36 0.25", "O 1.06 -1.28 1.00", "O -1.34 -1.33 -0.71", "O 1.30 -0.94 -1.51", "O 1.26 1.44 1.10", "O -1.86 -0.74 1.70", "Hf 2.67 0.07 0.06", "Hf 0.29 2.71 -0.44", "Hf 0.34 -2.72 -0.40", "Hf -2.82 0.08 -0.01", "O 1.93 1.55 -1.42", "Hf -0.71 0.20 2.97", "O -0.44 2.01 -2.33", "Hf 0.75 0.51 -3.04", "O -0.97 -0.61 -3.30", "O -1.41 2.01 3.00", "O 3.31 -0.62 1.93", "O 0.64 -1.09 3.70", "O -3.32 1.54 -1.42", "Hf -2.15 -2.10 -2.59", "O -0.45 -3.23 -2.29", "Hf 2.15 -2.15 2.64", "O 3.71 -1.48 -0.70", "O -1.41 3.80 -0.74", "O 1.45 -3.70 1.26", "O -0.91 -4.05 0.35", "O -3.74 -1.00 -1.60", "O -3.74 1.58 1.25", "O 0.90 1.47 3.91", "O 0.94 4.07 1.03", "O 1.90 -3.69 -1.37", "Hf 2.00 2.96 2.62", "Hf 2.95 -2.11 -2.57", "O 4.30 1.16 0.32"]}, "warnings_in_any_run_including_those_set_aside": {"cutoff_below_recommended": "The cutoff of 420 eV is below the recommended 500 eV.", "changed_orbitals": "An atom's p, d or f electrons moved to other orbitals or atoms between two SCF runs.", "changed_spin": "The magnetic moment of an atom or the cell changed by 0.3 Bohr magnetons between two SCF runs.", "neb_electronic_states": "The barrier may be based on energies from two different electronic states.", "neb_end_point": "The last end point has a residual force of 0.181 eV/Å, so the barrier from this end point is underestimated.", "lost_moment": "An atom or the cell lost its initial magnetic moment.", "band_order_not_read": "Two electronic states cross at the path's highest point."}, "run_times": ["a first look at one charge, with several r²SCAN relaxations side by side, in our DFT code (97 atoms): 1,385 s on 16 vCPUs (AMD EPYC).", "a stretch of the search, which is many r²SCAN relaxations and elastic bands, in our DFT code, 17 runs (97 to 241 atoms): 1,793 to 8,806 s each on 16 vCPUs (AMD EPYC, Intel Xeon).", "r²SCAN single point, in our DFT code, 6 runs (97 atoms): 34 to 66 s each on 16 vCPUs (AMD EPYC).", "r²SCAN single point, at the higher cutoff and on the finer mesh, in our DFT code, 3 runs (241 atoms): 259 to 309 s each on 16 vCPUs (AMD EPYC).", "relaxations in r²SCAN and then in HSE06, in our DFT code, 2 runs (97 atoms): 366 to 396 s each on 16 vCPUs (AMD EPYC).", "elastic bands in r²SCAN and then in HSE06, with their ends' relaxations, in our DFT code (97 atoms): 2,739 s on 16 vCPUs (AMD EPYC).", "HSE06 single point, in our DFT code (97 atoms): 310 s on 16 vCPUs (AMD EPYC)."]}